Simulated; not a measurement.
{"formula": "C14H26N4", "space_group": "P-1", "property": "refractive index and optical absorption", "method": {"name": "r²SCAN+rVV10 by independent particles, moved to HSE06's gap, without excitons, local fields, phonons or spin–orbit coupling", "program": "dft", "known_error": "In our tests on three crystals of molecules or rare-gas atoms the refractive index was 6 to 9% too high, partly because their relaxed cells are denser than the measured ones."}, "notes": ["Local fields, which are strong in a molecule or a molecular ion, would lower the index most along its bonds, and can halve the birefringence.", "The onsets rest on HSE06's gap, which is too narrow in such crystals, and leave out excitons, which lower a real edge and so take back much of that error, or reverse it. In our two tests, that gap lay 0.3 and 0.4 eV above the measured edge of absorption.", "Coordinates of k are in the reciprocal axes of the conventional cell.", "The remaining notes are on the crystal's structure and ground state.", "In a crystal of molecules, the gap in r²SCAN+rVV10 was typically 35 to 45% narrower than by G₀W₀ in our tests."], "structure": {"cell": {"a": 4.707, "b": 6.045, "c": 12.365, "alpha": 84.11, "beta": 89.38, "gamma": 74.92}, "sites": [["C", "2i", 0.0374, 0.4154, 0.3626], ["C", "2i", 0.0847, 0.4948, 0.2441], ["C", "2i", 0.1255, 0.1488, 0.138], ["C", "2i", 0.2418, 0.1835, 0.405], ["C", "2i", 0.245, 0.986, 0.3369], ["C", "2i", 0.36, 0.0191, 0.2214], ["C", "2i", 0.3707, 0.5723, 0.9723], ["H", "2i", 0.0355, 0.9526, 0.8689], ["H", "2i", 0.0228, 0.9607, 0.3326], ["H", "2i", 0.0701, 0.5465, 0.4125], ["H", "2i", 0.0321, 0.3245, 0.7742], ["H", "2i", 0.1934, 0.5888, 0.6287], ["H", "2i", 0.1835, 0.1369, 0.4887], ["H", "2i", 0.2221, 0.1654, 0.0569], ["H", "2i", 0.3182, 0.4812, 0.2293], ["H", "2i", 0.276, 0.7399, 1.0013], ["H", "2i", 0.3835, 0.827, 0.3793], ["H", "2i", 0.4671, 0.2024, 0.4093], ["H", "2i", 0.4581, 0.852, 0.1919], ["H", "2i", 0.537, 0.1062, 0.2228], ["N", "2i", 0.0321, 0.6259, 0.8333], ["N", "2i", 0.2641, 0.4963, 0.8915]], "relaxed_in": "r²SCAN+rVV10", "starting_structure": "a measured one from the Crystallography Open Database"}, "values": {"refractive_index_at_long_wavelengths": 1.74, "electronic_permittivity": 3.07, "refractive_index_at_589_nm": 1.82, "refractive_index_at_589_nm_by_polarisation": {"at 46° from a": 1.6, "at 34° from b": 1.66, "at 44° from c": 2.19}, "birefringence_at_long_wavelengths": 0.422, "birefringence_at_589_nm": 0.589, "abbe_number": 11, "onset_of_direct_absorption_at_1_per_μm_eV": 3.49, "onset_above_band_gap_eV": 0.12, "onset_of_direct_absorption_at_10_per_μm_eV": 3.51, "direct_absorption_at_589_nm_per_μm": 0, "efficiency_of_an_ideal_solar_cell_0.5_μm_thick_by_direct_absorption_percent": 1.1}, "ground_state": {"method": "r²SCAN+rVV10", "program": "dft", "energy_above_hull_meV_per_atom": 160, "magnetic_order": "none"}, "notes_on_the_results": {"notes": ["Every transition is moved up by 0.81 eV, which makes the least direct gap 3.49 eV, as in HSE06. The band gap in HSE06 is 3.37 eV, and without phonons nothing is absorbed between the two.", "The transition across r²SCAN+rVV10's least direct gap, at the zone-boundary point k = (0.5, 0.5, 0), is allowed: its Kane energy 2|p|²/m is 2.06 eV, as a mean over polarisations.", "Some polarisation reaches 1 per μm at 3.49 eV, but from 3.86 to 4.90 eV none does, and only at 5.49 eV do they all. The first polarisation lies at 38° from a and the last at 54° from b, 43° apart. In between, the strongest absorption falls back to 0.00 per μm, at 3.94 eV.", "Up to 10 eV, the mean ε₂, smoothed by 0.1 eV, has peaks of 9.3 at 3.7 eV and 0.61 at 7.5 eV.", "The mean indices, the absorption, its onsets and the efficiency are from n and k averaged over the three principal polarisations, whose permittivities are the eigenvalues of the complex tensor. The electronic permittivity is the mean of those eigenvalues in the static limit, and so needn't be the mean index squared.", "At photon energies where a polarisation has a negative ε₁ and an ε₂ under 0.05, it reflects light and hardly absorbs it, so its k counts as zero in the absorption, the onsets and the efficiency.", "The remaining notes are on the crystal's structure and ground state.", "Its volume ends 6% smaller than in the measured structure from which it began. The calculation leaves out thermal and zero-point expansion."]}, "run_times": {"this_property": ["HSE06 single point with band energies (44 atoms, 30 k-points, bands at 6 k-points): 19 s on 16 vCPUs (AMD EPYC).", "r²SCAN+rVV10 single point with independent-particle optics (44 atoms, 60 k-points, 30-point k-mesh for the optics, 144 bands, k·p interpolation between the k-points): 24 s on 16 vCPUs (AMD EPYC).", "r²SCAN+rVV10 single point with independent-particle optics (44 atoms, 60 k-points, 1 k-point for the optics, 58 empty bands): 18 s on 16 vCPUs (AMD EPYC).", "Together these used 16 vCPU-minutes."]}}